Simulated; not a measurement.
{"material": "amorphous In₇₇Ga₂₃ oxide", "family": "amorphous oxide semiconductors", "design": {"base": "In", "second": "Ga", "second_percent": 23, "third": null, "third_percent": 0, "fourth": null, "fourth_percent": 0}, "nominal_atomic_percent": {"Ga": 9.2, "In": 30.8, "O": 60.0}, "method": "One cell of this glass, which learned potentials quenched from the melt and DFT then relaxed. One cell's values scatter about the glass's. Springs kept the hot anions from pairing. So fast a quench leaves more disorder than a real glass has, and the composition may really crystallise or unmix. VASP then calculated the cells in r²SCAN+rVV10 at one k-point, without spin. A cell counts as relaxed if no force is over 0.15 eV/Å. A learned potential proposes how the ions follow a strain or a field, and directions in which it slides are pinned. That can leave one cell's modulus a fifth too high. The moduli are Voigt's averages, an upper bound. Neighbours are counted within 1.32 times the cation's usual distance to its three nearest anions, and their means are over the cations. The mean bond length averages each kind of bond's median. The formation energy is from the elements' crystals and molecules, whose runs had their own cutoff and k-meshes, with no correction. The electrons' responses are plain r²SCAN's. The spectrum is of independent electrons on a finer mesh, with the empty bands raised by HSE06's shift. Tauc's line is fitted where α is 30,000 to 200,000 per cm, and no gap is given where it ends well below the cells' lowest transitions. The index is at 633 nm, from ε∞ in a finite field, with that spectrum's dispersion.", "check_against_measurements": {"summary": "Against measurements on dense films and bulk glasses of oxides and oxynitrides, this method's mean error, and its root-mean-square error in a change, were: density 1% low and 5% (45 cases); Young's modulus 18% low and 21% (29 cases); index 1% high and 3% (34 cases); dielectric constant κ 3% low and 37% (76 cases); Tauc gap 13% low and 23% (31 cases, and 1 with no value). Over amorphous materials of all sorts, they were 1% high and 2% for 50 bond lengths, and 1% high and 13% for 53 coordination numbers. No formation energy or thermal conductivity was compared.", "properties": {"density": {"bar": "met", "least_change_taken_as_resolved": "12%"}, "Young's modulus": {"bar": "missed, with an error in a change of 21% (23% among films), against a bar of 11% and 64% for predicting no change", "least_change_taken_as_resolved": "26%"}, "refractive index": {"bar": "missed, with an error in a change of 4.1% among films, against a bar of 3.5% and 19% for predicting no change", "least_change_taken_as_resolved": "7%"}, "dielectric constant κ": {"bar": "missed, with an error in a change of 37% (45% among films), against a bar of 15% and 90% for predicting no change", "least_change_taken_as_resolved": "57%"}, "mean bond length": {"bar": "missed, with an error in a change of 2.7% among films, against a bar of 2% and 22% for predicting no change", "least_change_taken_as_resolved": "4%"}, "mean coordination number": {"bar": "missed, with an error in a change of 13% (15% among films), against a bar of 10% and 69% for predicting no change", "least_change_taken_as_resolved": "17%"}}}, "atoms_in_the_cell": {"Ga": 9, "In": 31, "O": 60}, "density_g_per_cm3": 6.606, "youngs_modulus_gpa": 115.163, "mean_coordination": 5.45, "mean_bond_length_angstrom": 2.116, "formation_energy_ev_per_atom": -1.851, "bulk_modulus_gpa": 112.838, "shear_modulus_gpa": 43.298, "failures": [], "structure_from_the_learned_potential": {"cubic_cell_side_angstrom": 10.916, "positions_angstrom": {"Ga": [[4.96, 3.021, 1.501], [6.794, 6.167, 5.71], [2.096, 6.835, 0.825], [9.69, 9.921, 8.489], [1.768, 9.606, 9.938], [0.616, 7.014, 3.29], [2.585, 3.84, 10.556], [9.631, 2.214, 2.336], [6.817, 3.128, 3.792]], "In": [[7.824, 2.833, 10.663], [8.148, 8.341, 3.16], [9.094, 7.742, 0.167], [7.186, 5.541, 1.608], [9.109, 0.719, 5.156], [10.501, 4.725, 0.54], [1.441, 5.136, 5.93], [3.25, 9.071, 4.304], [0.892, 6.817, 8.895], [8.893, 5.027, 8.325], [4.143, 2.922, 4.965], [7.755, 10.547, 0.377], [1.784, 3.772, 2.825], [2.891, 0.423, 1.956], [3.122, 2.616, 7.937], [6.553, 2.256, 7.18], [4.824, 0.407, 9.986], [0.149, 1.454, 10.723], [9.869, 7.651, 5.894], [7.06, 9.608, 6.169], [1.277, 1.289, 4.762], [5.499, 4.866, 8.631], [5.961, 0.065, 3.401], [5.27, 8.24, 1.289], [3.956, 10.596, 7.001], [9.534, 4.218, 4.882], [10.642, 2.38, 7.809], [0.12, 9.853, 2.408], [6.424, 8.045, 9.176], [3.967, 7.41, 7.115], [4.239, 6.029, 3.534]], "O": [[1.309, 10.712, 0.595], [4.881, 3.716, 6.867], [6.188, 4.043, 0.504], [3.765, 6.792, 1.576], [8.757, 3.918, 1.511], [9.885, 6.193, 10.023], [6.813, 9.582, 2.002], [0.892, 5.538, 2.113], [6.026, 1.99, 5.05], [6.817, 1.076, 10.201], [10.38, 6.278, 7.384], [6.316, 1.865, 2.378], [4.21, 9.788, 2.494], [8.311, 9.197, 9.6], [7.83, 10.249, 4.289], [7.016, 7.047, 0.03], [2.982, 1.438, 6.117], [0.458, 3.301, 4.421], [9.188, 9.356, 6.831], [7.504, 4.787, 4.663], [1.798, 10.425, 3.617], [1.688, 2.429, 9.713], [1.362, 3.534, 7.238], [7.17, 3.622, 8.734], [2.375, 7.195, 4.081], [10.821, 0.941, 6.248], [4.14, 1.461, 0.707], [0.227, 8.937, 9.094], [10.756, 5.97, 4.765], [5.242, 4.06, 3.215], [0.345, 2.822, 1.464], [10.409, 0.762, 3.331], [2.865, 1.985, 3.401], [9.112, 1.305, 0.78], [7.77, 0.654, 6.812], [8.617, 2.511, 3.918], [2.837, 9.001, 6.369], [6.143, 6.941, 2.817], [4.901, 1.227, 8.051], [7.2, 6.137, 7.565], [4.014, 3.708, 9.462], [2.269, 6.283, 7.407], [5.066, 10.121, 5.096], [9.191, 3.538, 6.811], [2.309, 7.872, 10.187], [10.333, 8.433, 3.953], [8.918, 6.701, 2.045], [5.02, 6.578, 5.482], [0.908, 8.015, 1.698], [1.51, 5.37, 10.505], [10.169, 0.701, 9.002], [2.925, 4.585, 4.518], [9.779, 3.459, 9.713], [4.795, 6.741, 8.899], [3.008, 10.601, 9.043], [3.264, 3.901, 1.334], [5.602, 9.042, 7.515], [5.521, 9.433, 10.516], [7.81, 7.651, 5.212], [9.326, 9.436, 1.317]]}}, "structure_relaxed_by_dft": {"cubic_cell_side_angstrom": 10.897, "positions_angstrom": {"Ga": [[4.957, 3.027, 1.472], [6.771, 6.161, 5.721], [2.098, 6.815, 0.815], [9.66, 9.913, 8.459], [1.764, 9.597, 9.917], [0.596, 7.0, 3.276], [2.561, 3.826, 10.53], [9.609, 2.206, 2.354], [6.816, 3.119, 3.779]], "In": [[7.81, 2.82, 10.647], [8.13, 8.327, 3.152], [9.089, 7.736, 0.164], [7.168, 5.532, 1.617], [9.111, 0.687, 5.172], [10.465, 4.725, 0.565], [1.452, 5.126, 5.907], [3.245, 9.045, 4.295], [0.872, 6.809, 8.883], [8.875, 5.023, 8.325], [4.14, 2.917, 4.97], [7.736, 10.527, 0.366], [1.791, 3.758, 2.824], [2.892, 0.418, 1.945], [3.119, 2.586, 7.927], [6.556, 2.261, 7.165], [4.823, 0.406, 9.953], [0.129, 1.452, 10.716], [9.852, 7.643, 5.881], [7.037, 9.591, 6.15], [1.284, 1.278, 4.756], [5.49, 4.852, 8.663], [5.955, 0.076, 3.386], [5.259, 8.23, 1.279], [3.955, 10.57, 6.977], [9.519, 4.205, 4.889], [10.643, 2.38, 7.81], [0.119, 9.836, 2.4], [6.417, 8.014, 9.15], [3.944, 7.397, 7.123], [4.246, 6.017, 3.524]], "O": [[1.302, 10.693, 0.594], [4.895, 3.728, 6.857], [6.177, 4.059, 0.459], [3.771, 6.77, 1.571], [8.724, 3.906, 1.547], [9.853, 6.174, 10.009], [6.793, 9.571, 1.988], [0.893, 5.518, 2.111], [6.006, 1.97, 5.023], [6.808, 1.075, 10.161], [10.337, 6.279, 7.377], [6.328, 1.866, 2.341], [4.198, 9.762, 2.477], [8.285, 9.176, 9.568], [7.812, 10.238, 4.27], [7.012, 7.032, 0.035], [2.981, 1.428, 6.103], [0.469, 3.299, 4.424], [9.19, 9.374, 6.777], [7.485, 4.766, 4.691], [1.801, 10.402, 3.609], [1.663, 2.411, 9.679], [1.378, 3.533, 7.221], [7.172, 3.623, 8.723], [2.365, 7.174, 4.063], [10.825, 0.94, 6.257], [4.131, 1.461, 0.691], [0.21, 8.918, 9.091], [10.731, 5.958, 4.76], [5.268, 4.077, 3.173], [0.345, 2.815, 1.473], [10.404, 0.754, 3.34], [2.885, 1.979, 3.394], [9.085, 1.295, 0.795], [7.752, 0.648, 6.809], [8.606, 2.492, 3.944], [2.811, 8.985, 6.357], [6.146, 6.944, 2.822], [4.907, 1.221, 8.018], [7.184, 6.162, 7.586], [4.007, 3.675, 9.453], [2.235, 6.293, 7.39], [5.054, 10.096, 5.075], [9.187, 3.534, 6.819], [2.325, 7.862, 10.156], [10.308, 8.43, 3.941], [8.922, 6.678, 2.043], [4.995, 6.587, 5.473], [0.885, 7.997, 1.664], [1.492, 5.363, 10.476], [10.13, 0.707, 8.995], [2.94, 4.577, 4.507], [9.769, 3.449, 9.728], [4.768, 6.723, 8.908], [2.996, 10.6, 9.009], [3.257, 3.907, 1.328], [5.584, 9.016, 7.5], [5.508, 9.413, 10.48], [7.798, 7.639, 5.213], [9.303, 9.424, 1.316]]}}, "run_times": ["melt and quench on the learned potential PET-MAD-S 1.6 (with VASP's single points, to correct its pressure), 6 runs (100 atoms): 2,247 to 4,328 s each on 16 vCPUs (AMD EPYC, Intel Xeon).", "r²SCAN+rVV10 relaxation in VASP, 6 runs (100 atoms): 2,795 to 5,050 s each on 16 vCPUs (AMD EPYC, Intel Xeon).", "r²SCAN response to a field in VASP, 4 runs (100 atoms): 1,559 to 3,197 s each on 16 vCPUs (AMD EPYC).", "r²SCAN+rVV10 force constants in VASP, 4 runs (100 atoms): 1,397 to 2,499 s each on 16 vCPUs (AMD EPYC).", "r²SCAN+rVV10 elastic constants in VASP, 6 runs (100 atoms): 2,466 to 6,099 s each on 16 vCPUs (AMD EPYC, Intel Xeon).", "HSE06 levels in VASP, 4 runs (100 atoms): 291 to 430 s each on 16 vCPUs (AMD EPYC).", "r²SCAN optical spectrum in VASP, 4 runs (100 atoms): 1,593 to 2,029 s each on 16 vCPUs (AMD EPYC)."]}